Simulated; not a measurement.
{"formula": "La5Co2Pd", "space_group": "I4/mcm", "property": "orbital make-up of the electronic states", "method": {"name": "r²SCAN, with Löwdin's projections of the states", "program": "our DFT code", "known_error": "In our tests on 61 crystals, our DFT code and VASP agreed within 0.05 eV on a centre and 1 point on a share nine times in ten, but another choice of orbitals often changes a share by 10 to 60% of itself, and typically moves a centre by 0.1 eV, or by 0.3 for an early metal's d and 0.7 for a metal's p."}, "notes": ["Our DFT code projects the states on free atoms' orbitals, made orthogonal by Löwdin's method, and our own script averages over energy, so counts and shares are approximate.", "A shell's centre is the mean energy of the middle 80% of its filled states, over all its element's atoms, and its marks are the means around their 10% and 90% points. Its count includes its share of the bonds, so a formally empty shell has one too.", "Energies are from the Fermi level, and states are counted down to −12 eV, or −17 for La 5d. A shell may have gaps between its marks, so its centre is a mean and needn't be a level. Weight in a distant band can pull a mark far out, and the centre too.", "Densities of states are of both spins, and are converged to about 5%, except beside narrow peaks and in dips. Those at the Fermi level are averaged over about 0.1 eV, so beside a steep edge they take in its tail.", "The rest of the states lies in shells that aren't named, such as most elements' outer s, or in no orbital, as between the atoms. Most metals' empty p shells aren't projected on, so their neighbours' counts and shares take in part of that weight.", "The d shell of La is wide enough to take in part of the neighbours' states, so its weight in the filled states and at the Fermi level can be too high.", "The f shell of La is empty in the free atom, so its count is mixed in from other states, and its weight in the filled states and at the Fermi level depends much on the projection.", "The remaining notes are on the crystal's structure and ground state.", "r²SCAN puts the magnetic metals Cr, Fe and Co too low in energy beside many of their compounds, so one that has been made can seem unstable, most of all where that element is among its competing phases."], "caution": "The crystal's structure or ground state is in some doubt; see the notes after the results.", "values": {"filled_shells": {"La 5d": {"electrons_per_atom": 2.3, "centre_eV": -1.71, "lower_mark_eV": -3.3, "upper_mark_eV": -0.3}, "La 4f": {"electrons_per_atom": 0.2, "centre_eV": -1.28, "lower_mark_eV": -2.8, "upper_mark_eV": -0.2}, "Co 3d": {"electrons_per_atom": 7.9, "centre_eV": -1.58, "lower_mark_eV": -2.3, "upper_mark_eV": -0.8}, "Pd 4d": {"electrons_per_atom": 9.3, "centre_eV": -3.11, "lower_mark_eV": -3.3, "upper_mark_eV": -2.6}}, "states_at_the_fermi_level_per_eV_per_atom": 0.79, "mean_states_per_eV_per_atom_in_ranges_from_the_fermi_level": {"−1.5 to 0 eV": 1.25, "−0.3 to 0 eV": 0.86, "0 to 0.3 eV": 0.96, "0 to 1.5 eV": 1.35}, "shares_at_the_fermi_level_percent": {"La 5d": 65, "Co 3d": 12, "La 4f": 7, "Pd 4d": 1, "the rest": 14}, "states_at_the_fermi_level_per_eV_per_atom_of_its_element": {"La 5d": 0.83, "La 4f": 0.092, "Co 3d": 0.39, "Pd 4d": 0.088}}, "structure": {"cell": {"a": 7.648, "c": 14.127}, "sites": [["La", "4c", 0, 0, 0], ["La", "16l", 0.1648, 0.6648, 0.1343], ["Co", "8h", 0.3667, 0.8667, 0], ["Pd", "4a", 0, 0, 0.25]], "relaxed_in": "r²SCAN", "starting_structure": "a calculated one from the Alexandria database"}, "ground_state": {"method": "r²SCAN", "program": "our DFT code", "energy_above_hull_meV_per_atom": 89, "magnetic_order": "antiferromagnetic"}, "notes_on_the_results": {"notes": ["Within 1.5 eV of the Fermi level the density of states, per eV and atom and averaged over about 0.1 eV, is highest (2.26) at −1.45 eV. It stays above half of that from −2.28 to −0.83 eV, which reaches beyond those 1.5 eV. Within 1.5 eV of the Fermi level it is lowest (0.74) at −0.35 eV.", "The remaining notes are on the crystal's structure and ground state.", "DFT often gives a metal weak moments that the real one lacks, so this one's may not be real."]}, "run_times": {"this_property": ["Our DFT code, r²SCAN single point with density of states, 2 runs (32 atoms, 75 k-points, 405-point k-mesh for the density of states, spin-polarised): 2.8 to 3.5 min each on 16 vCPUs (AMD EPYC)."]}}